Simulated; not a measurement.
{"formula": "Li2Ag2Al", "space_group": "C2/m", "property": "plasma frequency and Fermi velocity", "method": {"name": "r²SCAN", "program": "The DFT code and BoltzTraP2 26.3.1", "known_error": "In our tests on 28 metals, its plasma frequencies missed the measured ones by 13% in the median and were mostly too high, most of all in the magnets Fe and FeSn, at 1.7 and 2.6 times the measured."}, "notes": ["BoltzTraP2 interpolated the bands from 5207 irreducible k-points. The sums over the Fermi surface are at 300 K, without spin–orbit coupling. The plasma frequency is Drude's, unscreened. All electrons are taken to have one mean free path λ, which isn't calculated. Correlations that make electrons heavier are left out."], "structure": {"cell": {"a": 7.624, "b": 4.427, "c": 5.278, "beta": 118.34}, "sites": [["Li", "4i", 0.2027, 0, 0.6073], ["Ag", "4i", 0.3968, 0, 0.1903], ["Al", "2a", 0, 0, 0]], "relaxed_in": "r²SCAN", "starting_structure": "a calculated one from the Alexandria database"}, "values": {"plasma_frequency_eV": 7.61, "rms_fermi_velocity_1e5_m_per_s": 10.4, "resistivity_times_mean_free_path_1e-16_ohm_m2": 9.23, "lowest_plasma_frequency_eV": 6.38, "highest_plasma_frequency_eV": 8.17, "resistivity_times_mean_free_path_along_best_axis_1e-16_ohm_m2": 8.28, "resistivity_times_mean_free_path_along_worst_axis_1e-16_ohm_m2": 11.9}, "ground_state": {"method": "r²SCAN", "program": "dft", "energy_above_hull_meV_per_atom": 10, "magnetic_order": "none"}, "notes_on_the_results": {"notes": ["The plasma frequency is 8.17 eV along b, 8.14 along a and 6.38 normal to the ab plane, with a root mean square of 7.61. On their own k-mesh, these sums have 0.32 states per eV and atom at the Fermi level.", "The resistivity times λ is 8.28 × 10⁻¹⁶ Ω m² along b, 8.31 along a and 11.9 normal to the ab plane, with a harmonic mean of 9.23.", "The remaining notes are on the crystal's structure and ground state.", "The crystal's structure is within 0.1 Å of space group R-3m."]}, "run_times": {"this_property": ["r²SCAN single point with band energies, 4 runs (5 atoms, 567 k-points): from 11 s to 17 s (both of those: bands at 320 k-points) on 4 vCPUs (Intel Xeon), summing to 56 s.", "r²SCAN single point with band energies, 5 runs (5 atoms, 567 k-points): from 8 s (bands at 688 k-points) to 15 s (bands at 1,735 k-points) on 16 vCPUs (Intel Xeon), summing to 59 s.", "BoltzTraP2, band interpolation and Boltzmann transport, 3 runs (5 atoms, 4 bands): from 9 s (688 irreducible k-points) to 19 s (1,842 irreducible k-points) on 4 vCPUs (Intel Xeon), summing to 38 s.", "BoltzTraP2, band interpolation and Boltzmann transport (5 atoms, 4 bands, 5,207 irreducible k-points): 71 s on 32 vCPUs (AMD EPYC).", "Together these used 60 vCPU-minutes."]}}